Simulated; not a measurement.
{"subject": "Segregation of Bi to the coincidence interface of Cu(111) with bcc Ta(110)", "series": ["Guests at the coincidence interface of Cu(111) with bcc Ta(110), in which the guest changes", "Bi at the interfaces of Cu (fcc), in which the other material or the faces that meet changes"], "method": "Plane-wave PAW r²SCAN, at a cutoff of 450 eV, with no spin–orbit coupling, zero-point energy or entropy. The periodic cell has 138 sites and one guest for every 0.78 nm² of the interface, 8.8 Å from its images. Its size is fixed, and its second interface, whose atoms are held, is 14.7 Å away across the Cu. The learned potential PET-MAD proposed forms at the interface from 43 starts. r²SCAN relaxed 9 of those forms, mostly the likeliest to be lowest. The perfect crystal, in a cell of 108 sites, was searched likewise. The starts had the guest both on sites and in holes, and an atom that it replaces goes to the perfect crystal. A guest beside a vacancy wasn't tried, and a large one may lie lower there. Nor was it tried on the sites of the Ta or inside that, where it may lie lower. Relaxations ran to 0.015 eV/Å, looser than the program's default, on 5 k-points with a Gaussian smearing of 0.25 eV. Each energy is a single point on 31 k-points, at a smearing of 0.15 eV, with a search for lower electronic states, extrapolated to no smearing. In those the program solves a few k-points and interpolates to the rest, which isn't its default, and the search's trials take a coarser mesh. The other cells' meshes are about as dense. The other methods are such single points on r²SCAN's lowest structures, scaled to their own volume of Cu: PBEsol (360 eV, lengths × 0.9964) and RPBE (360 eV, lengths × 1.0269). Neighbours are an element's atoms up to 1.25 times as far as its nearest. A segregation energy is a form's energy less that of the guest's lowest form in the perfect crystal, so a negative one means that the interface binds it. Whether the guest would dissolve or precipitate isn't tested.", "known_errors": "In our tests on 6 cases at interfaces, twice the area moved the lowest segregation energy by 0.04 eV on average (8% of the mean size, and at most 0.11 eV), and the change in the work of separation by 0.07 eV on average (8% of the mean size, and at most 0.18 eV). Harder searches on other potentials found a form over 0.05 eV lower, in the bulk or at the interface, in none of 20 random cases, and on the faces in 4 of 20. None of those tests had a compound wire or SiO2. ", "lab_check": "Too few measurements could be compared to pass or fail our segregation energies at interfaces. Against the only one, a loosely measured enthalpy at Al's interface with Al₂O₃, r²SCAN bound the guest too weakly, by 57% of the measured size.", "clean_interface": {"method": "r²SCAN", "surface_cells_of_wire_and_partner": [14, 10], "angle_between_their_shortest_lattice_vectors_deg": 10.2, "wire_strain_percent": 0, "partner_principal_strains_percent": [3.1, -2.7], "wire_thickness_A": 14.7, "partner_thickness_A": 9.2, "wire_atoms_in_a_full_layer": 14, "wire_atoms_added_at_the_interface": 0, "wires_outer_layers": [{"atoms": 14, "spacing_from_the_partners_first_layer_A": 2.31}], "pairs_across_the_interface": {"Cu-Ta": {"shortest_A": 2.53, "within_3.62_A": {"pairs_per_nm2": 58.1, "mean_A": 2.99}}}, "work_of_separation_J_m2": 3.49, "work_of_parting_one_layer_within_the_wire_J_m2": 3.08, "found_by": "learned potentials' searches over translations and the number of the wire's atoms, with the lowest forms relaxed in r²SCAN. The orientation and termination were chosen, and the interface was kept sharp."}, "in_the_perfect_crystal": [{"form": "in place of Cu", "r²SCAN": {"site_without_the_guest": {"neighbours": "12 Cu at a mean 2.53 Å", "Voronoi_volume_A3": 11.4}, "guest_to_neighbours_A": {"Cu": [2.67, 2.67, 2.67, 2.67, 2.67, 2.67, 2.67, 2.67, 2.67, 2.67, 2.67, 2.67]}, "guest_Voronoi_volume_A3": 13.4, "largest_move_of_the_host_A": 0.14, "guest_Bader_charge_e": 0.14}}], "at_the_interface": [{"form": "in place of Cu, 1.0 Å from the plane (the roomiest site)", "such_places_per_nm2": 1.29, "r²SCAN": {"site_without_the_guest": {"neighbours": "9 Cu at a mean 2.60 Å and 4 Ta at a mean 2.98 Å", "Voronoi_volume_A3": 13.2}, "guest_to_neighbours_A": {"Cu": [2.62, 2.62, 2.65, 2.69, 2.7, 2.75, 2.8, 2.81, 2.86], "Ta": [2.82, 3.08, 3.18, 3.26]}, "guest_Voronoi_volume_A3": 15.2, "largest_move_of_the_host_A": 0.23, "guest_Bader_charge_e": -0.19, "segregation_energy_eV": -0.64}}, {"form": "in place of Cu, 1.0 Å from the plane", "such_places_per_nm2": 1.29, "r²SCAN": {"site_without_the_guest": {"neighbours": "9 Cu at a mean 2.60 Å and 4 Ta at a mean 2.97 Å", "Voronoi_volume_A3": 13.2}, "guest_to_neighbours_A": {"Cu": [2.62, 2.63, 2.64, 2.67, 2.69, 2.74, 2.8, 2.84, 2.88], "Ta": [2.81, 3.07, 3.19, 3.27]}, "guest_Voronoi_volume_A3": 15.2, "largest_move_of_the_host_A": 0.21, "guest_Bader_charge_e": -0.19, "segregation_energy_eV": -0.63}}, {"form": "in place of Cu, 1.0 Å from the plane", "such_places_per_nm2": 1.29, "r²SCAN": {"site_without_the_guest": {"neighbours": "9 Cu at a mean 2.58 Å and 3 Ta at a mean 2.84 Å", "Voronoi_volume_A3": 13.0}, "guest_to_neighbours_A": {"Cu": [2.61, 2.63, 2.64, 2.68, 2.68, 2.76, 2.77, 2.86, 2.89], "Ta": [2.83, 3.05, 3.09, 3.41]}, "guest_Voronoi_volume_A3": 15.1, "largest_move_of_the_host_A": 0.36, "guest_Bader_charge_e": -0.2, "segregation_energy_eV": -0.61}}, {"form": "in place of Cu, 1.0 Å from the plane", "such_places_per_nm2": 1.29, "r²SCAN": {"site_without_the_guest": {"neighbours": "9 Cu at a mean 2.58 Å and 3 Ta at a mean 2.84 Å", "Voronoi_volume_A3": 12.9}, "guest_to_neighbours_A": {"Cu": [2.62, 2.63, 2.64, 2.65, 2.67, 2.71, 2.81, 2.85, 2.89], "Ta": [2.83, 3.05, 3.09, 3.43]}, "guest_Voronoi_volume_A3": 15.1, "largest_move_of_the_host_A": 0.33, "guest_Bader_charge_e": -0.19, "segregation_energy_eV": -0.59}}, {"form": "in place of Cu, 1.1 Å from the plane", "such_places_per_nm2": 1.29, "r²SCAN": {"site_without_the_guest": {"neighbours": "9 Cu at a mean 2.57 Å and 3 Ta at a mean 2.89 Å", "Voronoi_volume_A3": 13.1}, "guest_to_neighbours_A": {"Cu": [2.61, 2.63, 2.64, 2.69, 2.7, 2.73, 2.76, 2.84, 2.85], "Ta": [2.8, 3.1, 3.12, 3.39]}, "guest_Voronoi_volume_A3": 15.2, "largest_move_of_the_host_A": 0.39, "guest_Bader_charge_e": -0.18, "segregation_energy_eV": -0.52}}, {"form": "in place of Cu, 1.1 Å from the plane", "such_places_per_nm2": 1.29, "r²SCAN": {"site_without_the_guest": {"neighbours": "9 Cu at a mean 2.56 Å and 3 Ta at a mean 2.91 Å", "Voronoi_volume_A3": 13.0}, "guest_to_neighbours_A": {"Cu": [2.59, 2.63, 2.66, 2.7, 2.71, 2.74, 2.75, 2.82, 2.83], "Ta": [2.81, 3.1, 3.13, 3.37]}, "guest_Voronoi_volume_A3": 15.2, "largest_move_of_the_host_A": 0.43, "guest_Bader_charge_e": -0.18, "segregation_energy_eV": -0.51}}, {"form": "in place of Cu, 3.4 Å from the plane (the tightest site)", "such_places_per_nm2": 1.29, "r²SCAN": {"site_without_the_guest": {"neighbours": "12 Cu at a mean 2.52 Å", "Voronoi_volume_A3": 11.2}, "guest_to_neighbours_A": {"Cu": [2.63, 2.63, 2.64, 2.64, 2.64, 2.65, 2.66, 2.66, 2.67, 2.68, 2.68, 2.71]}, "guest_Voronoi_volume_A3": 13.3, "largest_move_of_the_host_A": 0.41, "guest_Bader_charge_e": 0.13, "segregation_energy_eV": 0.17}}], "lowest_form": {"segregation_energy_eV": {"r²SCAN": -0.64, "PBEsol": -0.6, "RPBE": -0.67}, "agreement": "The methods agree on the sign. In r²SCAN, PBEsol and RPBE the interface binds the guest. They span 0.07 eV, or 10% of the largest."}, "cohesion": {"method": "The cell is parted between its two materials by 13 Å of vacuum, with a dipole correction, and relaxed. The change in the work of separation is the guest's energy on the faces less that in its lowest form at the interface (Rice and Wang's measure), so a positive one strengthens it and a negative one embrittles it. This is ideal brittle parting, with no plasticity, and it matters only as far as the guest gathers there. r²SCAN relaxed 3 of the potential's forms on the faces. The two materials stay joined at the cell's second interface.", "lab_check": "This sort missed its lab check, of the sign of a guest's effect on adhesion. With the guest in the lowest form that counted on either face, r²SCAN (in some cases r²SCAN+rVV10) had the right sign in 12 of 13 cases where it lowers a measured adhesion, and in 6 of 11 where it raises one (3 of 11 before we found values on oxides' faces unsound, and stopped counting them). With the guest kept on the wire's face those were 9 of 13 and 9 of 11. Most of the measurements are loose, and a bare face can be far more reactive than a real one.", "doubts": ["Some of these results are doubtful; see the notes after them."], "with_the_guest_on_the_face_of_the_wire": {"form": "in place of Cu, 1.0 Å beyond the outermost plane of the face of Cu", "r²SCAN": {"site_without_the_guest": {"neighbours": "9 Cu at a mean 2.52 Å"}, "guest_off_that_site_A": 1.02, "guest_to_neighbours_A": {"Cu": [2.75, 2.75, 2.75, 2.75, 2.75, 2.75, 3.34, 3.35, 3.35]}, "largest_move_of_the_host_A": 0.08, "guest_Bader_charge_e": 0.07, "change_in_work_function_eV": -0.27, "segregation_energy_eV": -2.76}, "change_in_work_of_separation_eV_per_guest": {"r²SCAN": -2.12, "PBEsol": -1.99, "RPBE": -1.54}, "at_this_coverage": {"r²SCAN": {"J_m2": -0.44, "percent_of_the_clean_work": -12.6}}, "agreement": "The methods agree on the sign. In r²SCAN, PBEsol and RPBE it lowers the work of this parting, which isn't the easiest. They span 0.58 eV, or 27% of the largest."}, "with_the_guest_on_the_face_of_the_other_material": {"form": "added, 2.3 Å beyond the outermost plane of the face of Ta", "r²SCAN": {"guest_to_neighbours_A": {"Ta": [2.88, 2.88, 3.19, 3.2]}, "largest_move_of_the_host_A": 0.1, "guest_Bader_charge_e": -0.54, "change_in_work_function_eV": -0.06, "segregation_energy_eV": -3.51}, "change_in_work_of_separation_eV_per_guest": {"r²SCAN": -2.88, "PBEsol": -2.58}, "at_this_coverage": {"r²SCAN": {"J_m2": -0.6, "percent_of_the_clean_work": -17.1}}}, "notes_on_the_results": {"doubts": ["The clean Cu parts more easily within itself, so this isn't where the joint would break, and its own atoms may also gain by staying on the other face."]}}, "structure": {"about": "The lowest form at the interface, relaxed in r²SCAN, in Å, from the guest outwards. The interface is normal to z.", "cell": [[7.585, 4.379, 0.0], [-2.528, 8.758, 0.0], [0.913, 1.747, 23.986]], "atoms": "Bi 0.00 0.00 0.00; Cu -2.60 0.29 -0.11; Cu -1.32 -2.26 0.10; Cu 0.15 -1.36 -2.26; Cu 1.31 2.35 -0.03; Cu 1.76 -2.06 0.09; Cu -1.16 0.93 -2.32; Cu 1.45 0.89 -2.23; Cu -1.19 2.52 -0.34; Ta 1.44 0.38 2.39; Cu 2.85 0.25 0.07; Ta -1.96 -0.57 2.30; Ta -0.92 2.11 2.19; Ta 0.32 -2.30 2.29; Cu -2.39 -1.29 -2.15; Cu 2.71 -1.29 -2.16; Cu 0.17 3.07 -2.35; Cu 0.31 -4.06 -0.07; Cu -3.71 -1.93 -0.03; Cu -1.12 -3.49 -2.14; Cu -3.57 2.44 -0.17; Cu 1.43 -3.45 -2.26; Cu -3.67 0.92 -2.24; Ta 2.41 3.01 2.26; Cu -1.12 -0.58 -4.29; Ta 3.63 -1.38 2.23; Cu 1.41 -0.58 -4.26; Cu 0.21 4.50 -0.39; Cu 3.96 0.91 -2.12; Cu -2.40 3.14 -2.31; Ta -0.28 -0.07 4.58; Cu 2.66 3.07 -2.18; Cu 0.17 1.61 -4.34; Cu 4.11 -2.13 -0.22; Ta -2.96 -3.16 2.26; Ta -4.20 1.25 2.19; Cu -2.34 -4.36 -0.06; Cu 0.13 -2.78 -4.28; Cu 2.59 4.50 -0.11; Cu -2.37 1.64 -4.33; Ta 0.09 4.74 2.15; Ta 0.72 2.56 4.52; Cu 2.69 1.63 -4.25; Ta 1.99 -1.84 4.55; Ta -0.69 -4.90 2.21; Ta -2.56 1.67 4.49; Ta -1.30 -2.71 4.56; Ta 3.01 0.80 4.60; Cu -2.39 -2.75 -4.22; Cu -3.63 -0.56 -4.26; Cu 2.68 -2.74 -4.30; Cu 3.93 -0.55 -4.25; Ta -3.58 -0.95 4.56; Cu -1.09 3.82 -4.34; Cu 1.45 5.28 -2.34; Cu 1.45 3.82 -4.34; Cu 0.15 0.16 -6.36; Ta -1.55 4.29 4.48; Cu -2.36 -5.65 -2.26; Cu -1.12 -4.93 -4.31; Cu -1.13 -2.03 -6.32; Cu -4.89 1.65 -4.33; Cu -2.36 0.17 -6.36; Cu 1.40 -2.04 -6.32; Cu 2.66 0.16 -6.31; Cu -1.09 2.36 -6.39; Cu 1.44 2.36 -6.38; Ta 1.34 0.38 6.89; Ta 1.74 5.19 4.49; Ta -1.93 -0.50 6.87; Ta -0.93 2.13 6.81; Ta 0.34 -2.25 6.87; Ta -2.30 -5.33 4.53; Cu -3.64 -2.02 -6.31; Cu 0.16 -4.22 -6.35; Cu -3.62 2.36 -6.38; Cu 3.95 -2.02 -6.34; Cu 0.18 4.54 -6.37; Ta 2.36 3.01 6.84; Ta 3.62 -1.39 6.85; Cu -2.39 -4.21 -6.31; Ta -4.20 1.25 6.81; Ta -2.94 -3.14 6.89; Cu 2.71 4.56 -6.38; Ta 0.08 4.75 6.80; Ta -0.67 -4.88 6.82; Cu 0.14 -1.31 -8.38; Cu -1.10 0.91 -8.44; Cu 1.42 0.90 -8.42; Cu -2.38 -1.28 -8.38; Cu 2.67 -1.32 -8.35; Cu 0.18 3.09 -8.46; Cu -1.12 -3.51 -8.36; Ta -0.31 -0.02 9.18; Cu 1.43 -3.51 -8.38; Cu -3.61 0.91 -8.47; Cu -2.35 3.08 -8.44; Cu 2.71 3.10 -8.44; Ta 0.70 2.61 9.11; Ta 2.00 -1.82 9.13; Ta -2.60 1.69 9.08; Ta -1.28 -2.70 9.19; Ta 2.98 0.81 9.16; Cu -3.66 -3.48 -8.34; Ta -3.61 -0.94 9.12; Cu 1.44 5.27 -8.42; Ta -1.55 4.32 9.08; Cu -2.37 -5.69 -8.38; Cu -1.10 -0.55 -10.43; Cu 1.44 -0.60 -10.42; Ta 1.73 5.20 9.09; Cu 0.17 1.61 -10.52; Cu 0.17 -2.82 -10.38; Ta -2.30 -5.34 9.13; Cu 2.72 1.64 -10.48; Cu -2.39 -2.74 -10.33; Cu -2.36 1.65 -10.60; Cu 3.92 -0.58 -10.34; Cu 2.68 -2.78 -10.42; Cu -3.61 -0.53 -10.56; Cu -1.10 3.80 -10.53; Cu 1.43 3.80 -10.53; Cu -1.25 1.98 11.30; Cu -1.11 -4.99 -10.43; Cu -2.55 -0.20 11.38; Cu -0.16 -0.37 11.68; Cu 1.18 1.78 11.50; Cu 2.27 -0.37 11.49; Cu -4.92 1.60 -10.51; Cu 0.92 -2.60 11.39; Cu -1.53 -2.44 11.70; Cu -0.07 4.18 11.32; Cu -4.06 1.81 11.32; Cu 3.58 -2.39 11.40; Cu 3.65 1.94 11.48; Cu 2.39 3.99 11.38; Cu -2.90 4.00 11.30; Cu 4.75 -0.19 11.53"}, "run_times": ["relaxations with the learned potential PET-MAD, which propose the guest's sites, 3 runs (108 to 138 atoms): 131 to 490 s each on 16 vCPUs (AMD EPYC).", "r²SCAN relaxation, 15 runs (108 to 138 atoms): 86 to 1,639 s each on 8 vCPUs (AMD EPYC, Intel Xeon).", "r²SCAN single point, with a search for lower electronic states, in the DFT code, 9 runs (108 to 138 atoms): 354 to 2,555 s each on 16 vCPUs (AMD EPYC, Intel Xeon).", "PBEsol stresses of the perfect crystal, for its lattice, in the DFT code (1 atoms): 4 s on 16 vCPUs (AMD EPYC).", "PBEsol single point, with a search for lower electronic states, in the DFT code, 2 runs (108 atoms): 314 to 319 s each on 8 vCPUs (AMD EPYC).", "RPBE stresses of the perfect crystal, for its lattice, in the DFT code (1 atoms): 5 s on 16 vCPUs (AMD EPYC).", "RPBE single point, with a search for lower electronic states, in the DFT code, 2 runs (108 atoms): 337 to 466 s each on 8 vCPUs (AMD EPYC).", "r²SCAN single point, with a search for lower electronic states, in the DFT code (138 atoms): 59 s on one H200.", "PBEsol single point, with a search for lower electronic states, in the DFT code (138 atoms): 878 s on 16 vCPUs (Intel Xeon).", "PBEsol single point, with a search for lower electronic states, in the DFT code, 4 runs (138 to 139 atoms): 29 to 41 s each on one H100.", "RPBE single point, with a search for lower electronic states, in the DFT code (138 atoms): 929 s on 16 vCPUs (Intel Xeon).", "RPBE single point, with a search for lower electronic states, in the DFT code, 3 runs (138 to 139 atoms): 28 to 51 s each on one H100.", "r²SCAN relaxation (138 atoms): 17 s on one H200.", "r²SCAN relaxation, 3 runs (138 to 139 atoms): 353 to 468 s each on 16 vCPUs (Intel Xeon).", "r²SCAN relaxation (138 atoms): 16 s on one H100.", "r²SCAN single point, with a search for lower electronic states, in the DFT code, 3 runs (138 to 139 atoms): 87 to 101 s each on one H100.", "RPBE single point, with a search for lower electronic states, in the DFT code (138 atoms): 44 s on one H200."]}